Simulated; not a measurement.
{"formula": "Ca4Al6WO16", "space_group": "I-43m", "property": "relaxed structure and ground state", "method": {"name": "vdW-DF2", "program": "VASP 6.6.1", "in_general": "The crystal is relaxed with density functional theory in VASP, a plane-wave PAW code, using vdW-DF2, a nonlocal van der Waals functional, with spin. DFT starts from a learned potential's guess (PET-MAD or PET-OMat) where that lies near the starting structure, and from the starting structure too where the guess goes far. A few collinear magnetic orders are tried wherever a moment survives, and the relaxation keeps the starting symmetry unless such an order lowers it. All this is at 0 K, for perfectly ordered crystals, without zero-point energy, spin–orbit coupling or a Hubbard U. VASP gives the energies, forces and stresses, and our own optimiser moves the atoms and the cell, with the stress corrected for the finite cutoff."}, "structure": {"cell": {"a": 9.507}, "sites": [["Ca", "8c", 0.2498, 0.2498, 0.2498], ["Al", "12d", 0.25, 0.5, 0], ["W", "2a", 0, 0, 0], ["O", "8c", 0.1099, 0.1099, 0.1099], ["O", "24g", 0.1525, 0.1525, 0.5457]], "relaxed_in": "vdW-DF2", "starting_structure": "a calculated one from the Materials Project", "before_relaxation": {"space_group": "I-43m", "cell": {"a": 9.46}, "sites": [["Ca", "8c", 0.249, 0.249, 0.249], ["Al", "12d", 0.25, 0.5, 0], ["W", "2a", 0, 0, 0], ["O", "8c", 0.1104, 0.1104, 0.1104], ["O", "24g", 0.1534, 0.1534, 0.5437]]}}, "values": {"volume_Å3_per_atom": 15.91, "density_g_per_cm3": 2.95, "formation_energy_eV_per_atom": -3.352, "band_gap_eV": 3.63, "least_direct_gap_eV": 3.63, "magnetic_order": "none"}, "notes_on_the_results": {"notes": ["Relaxed Ca₄Al₆WO₁₆: space group I-43m, 27 atoms in the primitive cell, 15.91 Å³ per atom, 2.95 g/cm³", "Neighbours: Ca has 7 O (1 at 2.30, 3 at 2.34 and 3 at 3.10 Å). Al has 4 O at 1.77 Å [AlO₄ tetrahedron, angles 106 to 117°]. W has 4 O at 1.81 Å [WO₄ tetrahedron]. O1 has 1 W at 1.81 Å and 1 Ca at 2.30 Å. O2 has 2 Al at 1.77 Å (142° apart) and 2 Ca at 2.34 and 3.10 Å. The shortest Ca–Al distance is 3.36 Å and Al–Al 3.36 Å.", "Formation energy: −3.352 eV per atom, from fcc Ca (space group Fm-3m), fcc Al (space group Fm-3m), bcc W (space group Im-3m) and O₂ molecules.", "Magnetism: no moments survive from a start with parallel spins.", "Band gap (vdW-DF2): 3.63 eV, direct, at Γ."]}, "run_times": {"this_calculation": ["The learned potential PET-MAD, first guess at the structure, which DFT may not use (27 atoms): 17 s on 4 vCPUs (AMD EPYC).", "VASP, vdW-DF2 single point, 2 runs (27 atoms): 87 s (3×3×3 k-mesh, spin-polarised, light settings) and 1.9 min (4×4×4 k-mesh) on 32 vCPUs (AMD EPYC).", "The learned potential PET-OMat, finite-difference Hessian to precondition DFT's relaxation (27 atoms): 11 s on 4 vCPUs (AMD EPYC).", "VASP, vdW-DF2 relaxation (27 atoms, 3×3×3 k-mesh, 5 steps): 4.2 min on 32 vCPUs (AMD EPYC).", "VASP, vdW-DF2 single point with band energies (27 atoms, 3×3×3 k-mesh, bands at 24 k-points): 2.3 min on 32 vCPUs (AMD EPYC).", "Together these used 5.3 vCPU-hours."]}}